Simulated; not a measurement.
{"formula": "Au5In4Ga", "space_group": "P1", "property": "Bader charges", "method": {"name": "r²SCAN, with Bader's analysis of the density", "program": "our DFT code", "known_error": "In our tests on over 100 crystals, our DFT code's and VASP's mean charges of an element differed by 0.01 e in the median, and by about 0.3 e at most, in perchlorates, where our DFT code's match a calculation with all the electrons."}, "notes": ["Sites are numbered by element in the order of the structure's list, and are given only where an element's atoms differ by 0.05 e or more.", "A Bader charge is not an oxidation state: in a salt it's usually smaller, and in an alloy it also counts how the atoms share the space.", "Our own script averages the atoms' charges, and gives any maximum of the density on a bond between two like atoms of a non-metal or metalloid to those atoms.", "Electrons between the atoms, as in an electride, count as an atom's unless the density has a maximum there.", "The values leave out spin–orbit coupling."], "structure": {"cell": {"a": 5.457, "b": 6.419, "c": 6.515, "alpha": 89.04, "beta": 102.21, "gamma": 110.7}, "sites": [["Au", "1a", 0, 0, 0], ["Au", "1a", 0.132, 0.8501, 0.623], ["Au", "1a", 0.5294, 0.6726, 0.1716], ["Au", "1a", 0.6773, 0.527, 0.8107], ["Au", "1a", 0.875, 0.1626, 0.3829], ["In", "1a", 0.0256, 0.6061, 0.2384], ["In", "1a", 0.1184, 0.4081, 0.7836], ["In", "1a", 0.4249, 0.2709, 0.4122], ["In", "1a", 0.5301, 0.0968, 0.9722], ["Ga", "1a", 0.5813, 0.824, 0.561]], "relaxed_in": "r²SCAN", "starting_structure": "a calculated one from the Alexandria database"}, "values": {"mean_charges_e": {"Au": -0.7, "In": 0.73, "Ga": 0.59}, "charges_of_unlike_sites_e": {"Au1": -0.6, "Au2": -0.64, "Au3": -0.69, "Au4": -0.79, "Au5": -0.79}, "mean_basin_volumes_Å3": {"Au": 23.5, "In": 19.0, "Ga": 14.9}}, "ground_state": {"method": "r²SCAN", "program": "our DFT code", "energy_above_hull_meV_per_atom": 55, "magnetic_order": "none"}, "run_times": {"this_property": ["Our DFT code, r²SCAN single point with Bader charges (10 atoms, 480 k-points): 42 s on 16 vCPUs (AMD EPYC)."]}}